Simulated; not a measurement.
{"formula": "LiTcO4·3H2O", "space_group": "P6_3mc", "property": "lattice thermal conductivity", "of": {"temperature_K": 600}, "method": {"name": "the phonons' Boltzmann equation with three-phonon, four-phonon and isotope scattering, and wave-like tunnelling between branches, on forces from r²SCAN+rVV10", "program": "The DFT code, phono3py 4.13 and FourPhonon 1.3, with our own scripts for the force constants", "known_error": "In our tests near 300 K, some in PBEsol, crystals that were too anharmonic for this method or had imaginary modes came out at 0.3 to 4 times the measured value."}, "notes": ["The crystal is taken as perfectly ordered, and any mixing of its elements on one kind of site, as in a solid solution, would usually lower the conductivity, and greatly if their masses differ widely.", "An element's sites are numbered in the order in which the structure lists them.", "Tc is taken as one isotope, and the defects that radioactive decay leaves in a real crystal, which lower its conductivity, are left out.", "Wavevectors q are in the reciprocal axes of the conventional cell.", "The remaining notes are on the crystal's structure and ground state.", "The gap in r²SCAN+rVV10 is typically 20 to 30% too narrow, by our tests."], "caution": "Some of these results are doubtful; see the notes after them.", "values": {"conductivity_W_per_m_K": null}, "structure": {"cell": {"a": 7.782, "c": 5.3}, "sites": [["Li", "2a", 0, 0, 0], ["Tc", "2b", "1/3", "2/3", 0.2021], ["O", "2b", "1/3", "2/3", 0.8808], ["O", "6c", 0.1216, 0.8784, 0.7498], ["O", "6c", 0.454, 0.546, 0.3062], ["H", "12d", 0.0667, 0.3314, 0.7543]], "relaxed_in": "r²SCAN+rVV10", "starting_structure": "a calculated one from the Materials Project"}, "ground_state": {"method": "r²SCAN+rVV10", "program": "dft", "energy_above_hull_meV_per_atom": 0, "magnetic_order": "none"}, "notes_on_the_results": {"notes": ["The conductivity isn't settled, since at 600 K the calculated widths of its phonons are on average 48.6% of their frequencies, counting none as over 100%, and we trust this perturbation theory only up to 8%. Without four-phonon scattering, whose calculated rates are unsure once they are so high, the mean width would be 10.1%. The fitted force constants give no imaginary phonon.", "Much of the heat would pass by tunnelling between modes, which this method overestimates in a crystal of weakly bound layers, chains or molecules. The solution itself came to 2.36 W/(m K), as a mean over directions. That and the figures below may be far off, and count as no values. In our tests, crystals that were too anharmonic mostly came out at 0.4 to 0.9 times their measured conductivities, but CuI at 4 times. The force constants were fitted to the forces in 48 randomly displaced supercells, with Born charges found by perturbation theory with r²SCAN.", "By direction, the solution came to 3.11 W/(m K) in the plane of a and b, and 0.84 along c. The lowest isn't settled, since much of it is tunnelling between modes, which this method overestimates across weakly bound layers or chains. The middle principal value, 3.11, may be too high, since 91% of it is tunnelling between modes, which this method overestimates across weakly bound chains or molecules.", "The heat capacity is 3.34 MJ/(m³ K). In displacements as large as classical thermal motion's, the cubic forces are 23% of the harmonic ones. The strongest bonds set that figure, which says little of a loosely held atom. Over all the modes, most of which carry little heat, the phonons' widths are on average 48.6% of their frequencies, and would be 10.1% without four-phonon scattering. Four-phonon collisions make 50% of the scattering of those that carry the heat.", "Half of the heat is carried by phonons below 56 cm⁻¹, and nine tenths below 171, in a spectrum that reaches 3658 and whose widest gap runs from 1687 to 3570. Half is carried by free paths of over 2.1 nm, in modes that hold 0.75% of the heat capacity. Half is carried by phonons that are faster than 2.4 km/s, and half by those that live longer than 0.99 ps. These medians follow whichever modes still carry the heat, so more scattering can raise them.", "By frequency, in steps of 50 cm⁻¹ from zero, the shares of the heat are 43, 39, 6, 4, 2 and 1%, with 5% above 300. By branch, counted from the lowest at each wavevector, the first 6 carry 17, 24, 28, 3, 3 and 4%, and the other 84 together 20%.", "These are the 8 modes with the largest shares of the heat on this mesh of 175 wavevectors, each with its number of equivalent wavevectors, its frequency, speed and lifetime, and their joint share: branch 3 at q = (1/5, 0, 1/7), ×12, 56 cm⁻¹, 4.0 km/s, 1.3 ps, 10.6%; branch 3 at q = (1/5, 0, 0), ×6, 49 cm⁻¹, 3.6 km/s, 1.7 ps, 6.6%; branch 2 at q = (1/5, 0, 0), ×6, 29 cm⁻¹, 2.8 km/s, 2.6 ps, 6.3%; branch 2 at q = (1/5, 0, 1/7), ×12, 34 cm⁻¹, 2.5 km/s, 1.8 ps, 6.1%; branch 1 at q = (1/5, 0, 1/7), ×12, 30 cm⁻¹, 1.9 km/s, 2.3 ps, 4.2%; branch 1 at q = (1/5, 0, 0), ×6, 21 cm⁻¹, 2.1 km/s, 3.0 ps, 4.0%; branch 3 at q = (1/5, 0, 2/7), ×12, 66 cm⁻¹, 3.0 km/s, 0.77 ps, 2.8%; branch 2 at q = (1/5, 0, 2/7), ×12, 46 cm⁻¹, 2.2 km/s, 1.2 ps, 2.4%. The modes nearest Γ also stand for the longer waves that the mesh misses, so their shares, and those of the lowest frequencies, depend on the mesh. The four-phonon rates are sampled at random, so the lifetime and share of a mode that is scattered mostly that way can be far off.", "It would be 21% higher without four-phonon scattering, the same with one isotope of each element, and the same by relaxation times, which treat every collision as resisting the flow. Tunnelling between modes gives 87% of it, or 2.1 W/(m K), which is left out of the shares of the heat above. Our own correction for the longest sound waves, which phono3py's mesh samples poorly, gives 2% of the conductivity. In grains of 100 nm, whose walls scatter every phonon, it is 2.34 W/(m K), or 99% as much. That includes 2.1 W/(m K) of tunnelling, which was calculated again with the walls' scattering added to the modes' widths. Of the heat in those grains, tunnelling aside, half is carried below 56 cm⁻¹ and nine tenths below 175, and the lowest three branches carry 69%. Tunnelling isn't calculated again for the mean values without four-phonon scattering and with one isotope of each element, but is held at 2.1 W/(m K).", "By the fitted force constants, the lowest optical mode at Γ is 58 cm⁻¹, moving the atoms mostly along c, with 71% of its kinetic energy on O (61% on O2) and 16% on Tc; and the lowest mode of the waves that double the cell, at M, is 47 cm⁻¹, moving the atoms mostly along c, with 80% of its kinetic energy on O (78% on O2) and 12% on Li. A mode can be low because its atoms are heavy, so these shares needn't show which atom is held most loosely.", "At 600 K its phonons are strongly damped. Heat then also shifts their frequencies, which is left out, and can change the value by a third or more. The widths and the four-phonon share may be too high, and the conductivity too low, since the crystal has stiff bonds, with phonons up to 3658 cm⁻¹, and where such bonds swing, as in a molecular ion, this method can overstate four-phonon scattering. Hydrogen's zero-point motion is large, and its effect on the force constants is left out. In our test, r²SCAN gave LiH 1.5 times its measured conductivity, and NaH 3 times a pressed pellet's.", "A separate calculation of its harmonic spectrum, by frozen waves, found no imaginary mode at its own wavevectors."]}, "run_times": {"this_property": ["Drawing of randomly displaced supercells: 2 s on 4 vCPUs (AMD EPYC).", "r²SCAN+rVV10 single point, 52 runs: from 6 s (90 atoms, 4 k-points) to 21 s (150 atoms, 2×2×2 k-mesh) on 16 vCPUs (AMD EPYC), summing to 9.0 min.", "r²SCAN DFPT permittivity and Born charges with their ground state (30 atoms, 45 k-points, further k-points of its own for the field's response): 12 s on 16 vCPUs (AMD EPYC).", "phono3py and FourPhonon, phonon Boltzmann transport with three-phonon scattering and randomly sampled four-phonon processes, after a fit of force constants to given forces (30 atoms, 175 three-phonon q-points): 6.0 min on 16 vCPUs (AMD EPYC).", "Together these used 4.1 vCPU-hours."]}}